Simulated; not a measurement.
{"formula": "WO3", "space_group": "P2_1/c", "property": "a dopant's or impurity's charge states, levels and formation energy", "of": {"defect": "interstitial Li"}, "series": ["Guests between the atoms in WO3 (P2_1/c)", "Li between the atoms in different crystals"], "results": {"r²SCAN": {"method": {"name": "r²SCAN supercell at one k-point, searched from several starting structures in PBEsol, corrected for its size, and set against HSE06's band edges, with the energies of the states that are stable or nearly so from a larger supercell of 160 atoms", "program": "VASP 6.6.1 for the supercells and the alignment of the band edges, and our DFT code for the host's permittivities, gap in HSE06 and competing phases, with our own scripts for the search, the relaxations and the size correction", "known_error": "As it's run here, against 10 measured levels of interstitials (all in Si or Ge), this method was 0.08 eV off on average, or 7% of the gap (18% at worst), where guessing mid-gap is 27% off. Any that it didn't find in the gap (2) count as at its edge. That passed our mark. The tests of the method as it's run here weren't blind: the calculation, and our rules for which values count, were refined after results on those cases had been seen, though nothing was fitted to them. Formation energies were checked only for 8 interstitial 3d metals in Si, and were 0.43 eV (16%) from measured ones on average, and mostly too low.", "formation_energies": "They are VASP's, all raised by 0.02 eV, which is our DFT code's difference from it on single points at a charge of +1, each with its own elements. That is because VASP's PAW files here are lighter."}, "values": {"host_band_gap_in_HSE06_eV": 3.1, "stable_charges": [1, 0], "transition_levels": [{"charges": "+1/0", "rests_on": "a hydrogen-like model with r²SCAN's band mass", "above_valence_band_eV": 3.09, "below_conduction_band_eV": 0.01, "kind": "shallow donor"}], "formation_energy_with_fermi_level_at_valence_band_top_eV": {"+1": -2.66, "0": 0.43}, "formation_energy_with_fermi_level_in_mid_gap_eV": -1.11, "growth_for_these_energies": {"favours_the_defect": "most", "chemical_potentials_from_elements_at_0_K_eV": {"Li": -2.71}, "in_equilibrium_with": ["solid W₉O₂₆ (structure by analogy)", "solid Li₂W₂O₇ from the Materials Project"]}}, "bader_charges": {"method": "Bader's partition of r²SCAN's density in our DFT code, on VASP's structures and spins, in units of e. They are usually much smaller than formal charges.", "by_the_cell's_charge": {"+1": {"guest": 0.93, "nearest_neighbours": [{"element": "O", "count": 6, "mean_charge": -1.12, "in_the_perfect_crystal": -1.06}]}}}, "second_code": {"method": "Our DFT code repeated the stable states in r²SCAN as single points on VASP's structures and spins, with its own PAW files and its own energies of the elements. It then searched each for a lower electronic state, with the spin free and the atoms held. The structures, the band edges, any change in a larger supercell and any hydrogen-like estimate are taken from the first calculation, so those aren't checked.", "formation_energy_from_the_elements_in_mid_gap": {"VASP_eV": -3.84, "dft_eV": -3.82, "difference_as_percent": 0.5}, "search_by_charge": {"+1": "It found no state more than 0.05 eV lower."}}}, "HSE06": {"method": {"name": "HSE06 supercell at one k-point, with the atoms relaxed from where r²SCAN left them after a search in PBEsol, and corrected for its size, with r²SCAN's changes of energy in a larger supercell of 160 atoms", "program": "Our DFT code, after the semilocal runs in VASP 6.6.1, with our own scripts for the search, the relaxations and the size correction", "known_error": "As it's run here, against 9 measured levels of interstitials (all in Si or Ge), this method was 0.13 eV off on average, or 12% of the gap (28% at worst), where guessing mid-gap is 26% off. Any that it didn't find in the gap (2) count as at its edge. That missed our pass mark, since it lacked over a fifth of the levels. It gave no value for 1 more. The tests of the method as it's run here weren't blind: the calculation, and our rules for which values count, were refined after results on those cases had been seen, though nothing was fitted to them."}, "values": {"host_band_gap_eV": 3.17, "stable_charges": [1, 0], "transition_levels": [{"charges": "+1/0", "above_valence_band_eV": 3.02, "below_conduction_band_eV": 0.14, "doubt": "One of its states may have a widely spread carrier, so it is less sure"}]}}, "DD-RSH-CAM": {"method": {"name": "DD-RSH-CAM supercell at one k-point, with the atoms relaxed from where r²SCAN left them after a search in PBEsol, and corrected for its size, with r²SCAN's changes of energy in a larger supercell of 160 atoms", "program": "Our DFT code, after the semilocal runs in VASP 6.6.1, with our own scripts for the search, the relaxations and the size correction", "known_error": "As it's run here, against 9 measured levels of interstitials (all in Si or Ge), this method was 0.23 eV off on average, or 20% of the gap (54% at worst), and mostly too high, where guessing mid-gap is 26% off. Any that it didn't find in the gap (2) count as at its edge. That missed our pass mark, since it lacked over a fifth of the levels. It gave no value for 1 more. The tests of the method as it's run here weren't blind: the calculation, and our rules for which values count, were refined after results on those cases had been seen, though nothing was fitted to them."}, "values": {"host_band_gap_eV": 3.86, "stable_charges": [1, 0], "transition_levels": [{"charges": "+1/0", "above_valence_band_eV": 3.4, "below_conduction_band_eV": 0.46, "doubt": "One of its states may have a widely spread carrier, so it is less sure"}]}}}, "agreement": "The functionals r²SCAN, HSE06 and DD-RSH-CAM agree that this defect can turn positive (a donor level), and that it is stable at a charge of +1 and 0. A level counts here however deep it is, and needn't dope the crystal. The one level that can be compared is (+1/0): r²SCAN, HSE06 and DD-RSH-CAM put it 100%, 95% and 88% of the way up their gaps, and differ by 12% of the gap. In r²SCAN it is taken as shallow, with a hydrogen-like model's depth. These results aren't independent: the hybrids start from r²SCAN's structures and spins, or from each other's, and try no other charge, and r²SCAN takes HSE06's band edges.", "formation_energy_from_the_elements_in_mid_gap": {"about": "The guest comes from its element at 0 K, and any atom that it replaces returns to its own, so no compound limits their chemical potentials. The Fermi level is in the middle of HSE06's gap, and each method has its own lowest charge there. The elements have r²SCAN's structures and magnetic orders in each method, but for weak moments and moves worth under 0.05 eV, and any change that r²SCAN found in a larger supercell is added in each. Unless it's noted otherwise, the r²SCAN and rev-vdW-DF2 values are VASP's, shifted by our DFT code's difference from it on single points in r²SCAN. The HSE06 value comes from the same code and supercells as its levels, with no dispersion forces. The rev-vdW-DF2 value comes from single points in VASP on r²SCAN's structures and spins, at each charge within 0.5 eV of the lowest in r²SCAN. HSE06's and rev-vdW-DF2's formation energies haven't been checked against measurements.", "r²SCAN": {"program": "VASP, shifted towards our DFT code", "charge": 1, "energy_eV": -3.82}, "HSE06": {"program": "our DFT code", "charge": 1, "energy_eV": -3.6, "by_charge_with_fermi_level_at_valence_band_top_eV": {"+1": -5.18, "0": -2.16}}, "rev-vdW-DF2": {"program": "VASP, shifted towards our DFT code", "charge": 1, "energy_eV": -3.84}, "agreement": {"on_the_sign": "they agree", "spread_eV": 0.24, "spread_as_percent_of_the_mean_size": 6}}, "explaining_quantities": {"about": "These are for the first supercell, and the charges that came out stable, except those whose energy is only an estimate. Each functional relaxes from the last one's structure, and stops once it's predicted to gain under 8 meV more (16 in r²SCAN, after its first step), so distances may be a few hundredths of an Å off its own minimum, or still the last one's. One k-point can split bonds that should be equal, by as much as 6% for a soft centre in a narrow gap, and so a splitting of that size doesn't show a real distortion. A guest's move off its site may be false too. Orbitals are Kohn–Sham ones at the supercell's one k-point, which misses the band edges, and count from that functional's own valence-band top with no correction for the cell's charge, so they aren't transition levels. The nearest atoms needn't all be bonded.", "host_band_edges_on_r²SCAN's_structure_with_the_mean_potentials_aligned": {"r²SCAN": {"valence_band_top_eV": 0.0, "conduction_band_bottom_eV": 2.1}, "HSE06": {"valence_band_top_eV": -0.67, "conduction_band_bottom_eV": 2.43}}, "host_static_permittivity_in_r²SCAN_principal_values": [10.3, 37.6, 60.6], "r²SCAN": {"moments_and_shares": "within VASP's atomic spheres", "by_charge": {"+1": {"nearest_atoms_Å": {"O": [2.09, 2.18, 2.25, 2.39, 2.39, 2.5]}, "largest_move_of_a_host_atom_Å": 0.18, "the_cell's_moment_μB": 0, "highest_filled_orbital": {"eV": -0.11, "percent_on_the_guest": 0}, "lowest_empty_orbital": {"eV": 2.52, "percent_on_the_guest": 0}}}}, "HSE06": {"moments_and_shares": "Hirshfeld's and Voronoi's, in our DFT code", "by_charge": {"+1": {"nearest_atoms_Å": {"O": [2.14, 2.24, 2.31, 2.38, 2.39, 2.48]}, "largest_move_of_a_host_atom_Å": 0.18, "the_cell's_moment_μB": 0, "highest_filled_orbital": {"eV": -0.1, "percent_on_the_guest": 0}, "lowest_empty_orbital": {"eV": 3.57, "percent_on_the_guest": 0}}, "0": {"nearest_atoms_Å": {"O": [2.07, 2.15, 2.17, 2.4, 2.57]}, "largest_move_of_a_host_atom_Å": 0.2, "the_cell's_moment_μB": 1, "moment_on_the_guest_μB": 0.0, "highest_filled_orbital": {"eV": 2.55, "percent_on_the_guest": 0}, "lowest_empty_orbital": {"eV": 3.28, "percent_on_the_guest": 0}}}}, "DD-RSH-CAM": {"moments_and_shares": "Hirshfeld's and Voronoi's, in our DFT code", "by_charge": {"+1": {"nearest_atoms_Å": {"O": [2.21, 2.32, 2.37, 2.39, 2.41, 2.45]}, "largest_move_of_a_host_atom_Å": 0.18, "the_cell's_moment_μB": 0, "highest_filled_orbital": {"eV": -0.15, "percent_on_the_guest": 0}, "lowest_empty_orbital": {"eV": 4.3, "percent_on_the_guest": 0}}, "0": {"nearest_atoms_Å": {"O": [1.98, 2.2, 2.22, 2.37, 2.45]}, "largest_move_of_a_host_atom_Å": 0.22, "the_cell's_moment_μB": 1, "moment_on_the_guest_μB": 0.0, "highest_filled_orbital": {"eV": 2.72, "percent_on_the_guest": 0}, "lowest_empty_orbital": {"eV": 4.01, "percent_on_the_guest": 0}}}}}, "structure": {"host": {"relaxed_in": "r²SCAN", "relaxed_by": "our DFT code", "cell": {"a": 5.285, "b": 5.195, "c": 7.74, "beta": 91.36}, "sites": [["W", "4e", 0.2458, 0.2352, 0.2141], ["O", "4e", 0.0393, 0.5369, 0.2825], ["O", "4e", 0.2482, 0.1853, 0.494], ["O", "4e", 0.469, 0.5314, 0.7175]], "starting_structure": "a calculated one from the Materials Project"}, "defect_in_r²SCAN": {"supercell_vectors_Å": [[0.0, -10.39, 0.0], [10.571, 0.0, 0.012], [5.093, -5.195, 7.743]], "the_16_nearest_atoms_from_the_guest_by_charge_Å": {"+1": [["O", 0.26, -2.06, -0.21], ["O", 1.23, 1.08, 1.44], ["O", -0.78, 1.13, -1.78], ["O", -2.36, -0.28, -0.21], ["O", -0.93, -1.04, 1.94], ["O", -1.32, 1.55, 1.46], ["O", 2.87, -0.25, -0.24], ["W", -2.51, 0.17, 1.5], ["O", 1.43, -1.01, -2.42], ["O", 1.73, -1.45, 1.98], ["O", -1.17, -1.4, -2.42], ["O", 0.28, 3.02, -0.16], ["O", 1.84, 1.61, -1.93], ["W", 0.23, -2.45, 2.02], ["W", 0.33, -2.64, -1.9], ["W", 0.19, 2.7, -1.88]]}}}, "notes": {"on all the methods": ["Charges from +1 to −1 were calculated, in a supercell of 64 atoms whose images lie 10.4 Å apart. There, at one mean-value k-point, away from Γ, VASP relaxed 27 defect structures with PBEsol, and then, with r²SCAN, the best at each charge that the defect held. A relaxation stops, often at its first step in the second functional, once it is predicted to gain under 4 meV more in the first or 8 meV in the second (16 after its first step), and that gain is counted. One that runs out of steps may have up to 50 meV left. The size correction (after Kumagai and Oba) uses a static permittivity of 10 to 61 by axis. Of the structures in PBEsol, 12 began from random places, at a charge of +1. Where PBEsol left other forms near the best there, the lowest few were relaxed in r²SCAN too. That stage, with its finds carried to nearby charges, lowered the first supercell's own state by 0.06 eV at +1. Since the first supercell's size can decide between close structures, three more of them, at a charge of +1, were relaxed in r²SCAN in a larger one too. No clearly lower state came of that.", "Only its likeliest places and some random ones were calculated, so a lower one may have been missed.", "A guest that takes a host atom's site, and leaves that atom between the others, can count as this defect too, but the search often misses such forms. The values aren't compared with those of the two as separate defects, which may cost less.", "Only the nearest neighbours are listed, so longer bonds may be left out.", "Every value leaves out spin–orbit coupling, which in r²SCAN narrows the host's gap by 0.05 eV (2%).", "The host was relaxed with its symmetry kept. On a coarser k-mesh that both codes took, VASP's gap with the supercell's PAW files differs from our DFT code's in HSE06 by −0.182 eV (−5.9%), and in DD-RSH-CAM by −0.275 eV (−7.0%). The conduction-band bottom is set by our DFT code's gap, so depths below it from VASP's cells would change by as much against VASP's own.", "DD-RSH-CAM's share of exact exchange comes from the electronic permittivity in r²SCAN, and wasn't made self-consistent. Fitted to the screening in the random-phase approximation on r²SCAN's bands, its inverse range is 1.33 Å⁻¹.", "The search can still miss a lower structure. In 91 settled defects of a random sample, twelve further random starting structures at each charge that they held lowered the least energy at some Fermi level by over 0.1 eV in 11, in r²SCAN's first supercell. The median of those falls was 0.4 eV (17% of the gap), and the largest 1.9 eV. Counting unstable charges too, 27 of 424 states fell by over 0.1 eV. This record's values include no such further random structures.", "At a charge of +1, the stage with random starts replaced the search's earlier state, for a gain of under 0.5 eV. That earlier state may not have gone on to any larger supercell or hybrid, where it could be the lower. ", "To scale any error here, 0.1 eV is 3.2% of this crystal's gap in HSE06. The tests and other runs of ours that the methods' notes cite mostly used earlier builds of the programs."], "on r²SCAN": ["Aligned by the mean electrostatic potential, HSE06's valence-band top lies 0.67 eV below r²SCAN's, and its conduction-band bottom 0.33 eV above r²SCAN's, whose gap is 2.10 eV with the supercell's settings. Unless it is said below, a deep level stays put while those edges move, so its depth changes by that edge's shift.", "With r²SCAN, VASP also relaxed the states that are stable or nearly so in a larger supercell, of 160 atoms whose images lie 13.9 Å apart, and corrected them likewise. That changed their energies by +0.11 eV at +1. The results include those changes, while the structures are the first cell's. Any other charge takes the change of the nearest one that was repeated. Counting from the valence-band top, the first cell alone gave (+1/0) shallow, about 0.013 eV from the conduction-band bottom by a hydrogen-like model. A still larger cell might move the formation energy by up to as much again, either way.", "The level (+1/0) is shallow: no deeper state of its electron was found by a search that began in PBEsol, and a hydrogen-like model with a calculated band mass of 0.77 free-electron masses binds it by roughly 0.013 eV.", "At a charge of +1, it has 6 O at 2.09 to 2.50 Å.", "From its element at 0 K, whatever else that would form, it costs 2.71 eV less.", "O₂ is taken as no richer than at 1000 K and 1 bar, and all else is at 0 K. With the Fermi level less than 2.66 eV above the valence-band top its energy is below zero, so it would form until it had pushed the Fermi level back.", "In such a compound of W, HSE06's gap may be too wide as well as too narrow, and the levels' depths err with it. The edges' error also passes into the formation energies of charged states, and of those with a shallow or localised carrier.", "The chemical potentials rest on energies at 0 K in r²SCAN, by our DFT code, of the elements, the host and any competing phases, each relaxed within its symmetry and searched for lower magnetic states in small cells. Those phases were picked from lists of known and predicted crystals by earlier calculations and learned potentials' estimates, so one may have been missed. Unmeasured cells that seem to be only the host with a little of the guest weren't counted.", "The potentials depend on a compound of which our lists have no measured structure. If it isn't really so stable, the defect would usually cost less."], "on HSE06": ["Our DFT code then relaxed the perfect cell and two of the defect's structures in HSE06, on the same lattice. The perfect cell's atoms moved by up to 0.07 Å, which gained 0.29 eV, and the defect's structures were given the same moves beforehand. The valence-band top and the gap of 3.17 eV are HSE06's by our DFT code for the crystal's own cell, whose atoms were relaxed likewise, but on a k-mesh and with its symmetry kept. That widened the gap by 0.06 eV.", "A carrier that is widely spread in r²SCAN isn't shown to be localised in the hybrid. Such an electron's level is less sure.", "At each structure's end our DFT code searched for a lower electronic state, with the net spin free. The atoms were held in that search, so it can miss a state that is lower only once they have moved. For the states that count it found none more than 0.03 eV lower.", "With r²SCAN, VASP also relaxed the states that are stable or nearly so in a larger supercell, of 160 atoms whose images lie 13.9 Å apart, and corrected them likewise. That changed their energies by +0.11 eV at +1. HSE06 wasn't run in that cell, and its energies at those charges are given the same changes. Any other charge takes the change of the nearest one that was repeated.", "As the Fermi level rises through the gap, the defect's charge goes from +1 to 0. (+1/0) lies 3.02 eV above the valence-band top and 0.14 eV below the conduction-band bottom. No negative state was found to be stable in the gap.", "Counting from the valence-band top, the study from r²SCAN's energies, in HSE06's gap of 3.10 eV on r²SCAN's structure, has (+1/0) shallow, about 0.013 eV from the conduction-band bottom by a hydrogen-like model.", "At a charge of +1, it has 6 O at 2.14 to 2.48 Å. At a charge of 0, with one unpaired electron and 85% of the atoms' spin on eight W, it has 4 O at 2.07 to 2.40 Å.", "The defect's own relaxation in HSE06 gained 0.02 eV at +1 and 0.15 eV at 0.", "In such a compound of W, HSE06's gap may be too wide as well as too narrow, and the levels' depths err with it."], "on DD-RSH-CAM": ["Our DFT code then relaxed the perfect cell and two of the defect's structures in DD-RSH-CAM, on the same lattice. The perfect cell's atoms moved by up to 0.17 Å, which gained 1.22 eV, and the defect's structures were given the same moves beforehand. The valence-band top and the gap of 3.86 eV are DD-RSH-CAM's by our DFT code for the crystal's own cell, whose atoms were relaxed likewise, but on a k-mesh and with its symmetry kept. That narrowed the gap by 0.04 eV. DD-RSH-CAM's share of exact exchange falls from 100% at short range to 19% at long range, which is the inverse of the crystal's electronic permittivity, and is half way between at 0.4 Å. Where a band edge is made of d levels whose shell isn't full, DD-RSH-CAM's gap can be far too wide: by 1 to 3 eV in the monoxides from MnO to NiO (Liu et al., 2020, J. Phys.: Condens. Matter 32, 015502). In our tests it is 0.7 eV too wide in TiO₂, whose shell is empty, and in LiCoO₂, whose cobalt has no moment, it is 6.5 eV where HSE06 gives 4.2.", "A carrier that is widely spread in r²SCAN isn't shown to be localised in the hybrid. Such an electron's level is less sure.", "At each structure's end our DFT code searched for a lower electronic state, with the net spin free. The atoms were held in that search, so it can miss a state that is lower only once they have moved. For the states that count it found none more than 0.03 eV lower.", "With r²SCAN, VASP also relaxed the states that are stable or nearly so in a larger supercell, of 160 atoms whose images lie 13.9 Å apart, and corrected them likewise. That changed their energies by +0.11 eV at +1. DD-RSH-CAM wasn't run in that cell, and its energies at those charges are given the same changes. Any other charge takes the change of the nearest one that was repeated.", "As the Fermi level rises through the gap, the defect's charge goes from +1 to 0. (+1/0) lies 3.40 eV above the valence-band top and 0.46 eV below the conduction-band bottom. No negative state was found to be stable in the gap.", "Counting from the valence-band top, the study from r²SCAN's energies, in HSE06's gap of 3.1 eV, has (+1/0) shallow, about 0.013 eV from the conduction-band bottom by a hydrogen-like model.", "At a charge of +1, it has 6 O at 2.21 to 2.45 Å. At a charge of 0, with one unpaired electron and 83% of the atoms' spin on eight W, it has 4 O at 1.98 to 2.37 Å.", "The defect's own relaxation in DD-RSH-CAM gained 0.06 eV at +1 and 0.20 eV at 0.", "The following capture's numbers are only for information, and aren't settled, since a carrier has a wide orbital, which so small a cell confines. At a charge of 0 the defect can capture a hole from the valence-band top, which frees 3.40 eV. Its luminescence isn't settled, since in one parabola the forces would account for under half of the relaxation within the cell (as where a bond forms or breaks, or more rarely where one k-point sets the two states' unlike orientations apart in energy), so these numbers are only for information. The atoms then move, by 8.8 amu^½ Å in mass-weighted distance, and give 0.48 eV to phonons, so the emission peaks at 2.92 eV. Of that relaxation, 0.18 eV is the correction for the cell's size, mostly for the ions' polarisation beyond it. The motion and its forces are only those within the cell. By the forces that set off that motion, the phonons' mean energy is 40 meV, and so the Huang–Rhys factor is 12. That makes the band 0.33 eV wide at half its height in the cold, and 0.41 eV at 300 K. The two states' parabolas cross 4.4 eV up, which is the classical barrier to capture without light. Any error in DD-RSH-CAM's gap passes into these energies. The two charges' structures weren't found in matching places and orientations, and copies that are alike in the crystal can differ in energy in this supercell at its one k-point. So the final state was relaxed again from its copy nearest the initial structure, and ended 0.17 eV higher. The relaxation above is to the state as first found, and is unsure by at least that difference, which is 35% of it."]}, "run_times": ["HSE06 single point, with a search for lower states, in our DFT code (64 atoms): 491 s on 8 vCPUs (Intel Xeon).", "HSE06 relaxation, with a search for lower states, in our DFT code, 3 runs (64 to 65 atoms): 287 to 1,221 s each on 8 vCPUs (AMD EPYC, Intel Xeon).", "HSE06 band edges of the host in our DFT code (16 atoms): 20 s on 16 vCPUs (AMD EPYC).", "HSE06 relaxation of the host's own cell in our DFT code (16 atoms): 77 s on 8 vCPUs (AMD EPYC).", "HSE06 band edges of the host in our DFT code (16 atoms): 58 s on 8 vCPUs (Intel Xeon).", "DD-RSH-CAM single point, with a search for lower states, in our DFT code, 2 runs (64 to 65 atoms): 128 to 425 s each on 8 vCPUs (AMD EPYC).", "DD-RSH-CAM relaxation, with a search for lower states, in our DFT code, 4 runs (64 to 65 atoms): 507 to 1,910 s each on 8 vCPUs (AMD EPYC, Intel Xeon).", "DD-RSH-CAM band edges of the host in our DFT code (16 atoms): 30 s on 16 vCPUs (AMD EPYC).", "DD-RSH-CAM relaxation of the host's own cell in our DFT code (16 atoms): 395 s on 8 vCPUs (Intel Xeon).", "DD-RSH-CAM band edges of the host in our DFT code (16 atoms): 154 s on 8 vCPUs (Intel Xeon).", "HSE06 single point of a reference in our DFT code (1 atoms): 10 s on 8 vCPUs (AMD EPYC).", "r²SCAN single point, with a search for lower states, in our DFT code, 2 runs (64 to 65 atoms): 34 to 66 s each on 8 vCPUs (AMD EPYC, Intel Xeon).", "r²SCAN single point of a reference in our DFT code (1 atoms): 3 s on 8 vCPUs (AMD EPYC)."]}